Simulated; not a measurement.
{"formula": "Sn", "space_group": "Pm-3m", "property": "Bader charges", "method": {"name": "r²SCAN, with Bader's analysis of the density", "program": "our DFT code", "known_error": "In our tests on over 100 crystals, our DFT code's and VASP's mean charges of an element differed by 0.01 e in the median, and by about 0.3 e at most, in perchlorates, where our DFT code's match a calculation with all the electrons."}, "notes": ["A Bader charge is not an oxidation state: in a salt it's usually smaller, and in an alloy it also counts how the atoms share the space.", "Our own script averages the atoms' charges, and gives any maximum of the density on a bond between two like atoms of a non-metal or metalloid to those atoms.", "Electrons between the atoms, as in an electride, count as an atom's unless the density has a maximum there.", "The values leave out spin–orbit coupling.", "The remaining notes are on the crystal's structure and ground state.", "r²SCAN puts grey tin, the reference for Sn, about 0.1 eV per atom too far below white tin, the metal (against the real difference in Mehl et al., arXiv:2010.07168). So a metal's formation energy can be about 0.1 eV too high for each Sn atom, as our fit to measured intermetallics also finds, with a wide scatter. That changes its energy above the hull only where elemental Sn is a competing phase."], "caution": "The crystal's structure or ground state is in some doubt; see the notes after the results.", "structure": {"cell": {"a": 3.056}, "sites": [["Sn", "1a", 0, 0, 0]], "relaxed_in": "r²SCAN", "starting_structure": "a calculated one from the Open Quantum Materials Database"}, "values": {"mean_charges_e": {"Sn": 0.0}, "mean_basin_volumes_Å3": {"Sn": 28.5}}, "ground_state": {"method": "r²SCAN", "program": "our DFT code", "energy_above_hull_meV_per_atom": 142, "magnetic_order": "none"}, "notes_on_the_results": {"notes": ["The remaining notes are on the crystal's structure and ground state.", "Another structure of this formula, a measured one (COD 9008568) in space group Fd-3m, lies 142 meV per atom below the crystal."]}, "run_times": {"this_property": ["Our DFT code, r²SCAN single point with Bader charges (1 atom, 6,750 k-points): 3 s on 4 vCPUs (AMD EPYC)."]}}